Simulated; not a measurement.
{"formula": "Co2ZnGa", "space_group": "P4/mmm", "property": "magnetic ground state among collinear orders", "method": {"name": "r²SCAN", "program": "dft", "known_error": "On metals of V to Ni other than oxides and halides in our tests, it told rightly whether a magnet has a net moment or is an antiferromagnet in 82 of 96, made strong magnets' net moments 14% too large on average, and gave moments to 13 of 22 that have no magnetic order. Its competing phases and elements may have used any of our builds. Put on one zero, their energies agreed within 0.13 meV per atom in nine of ten, but about one magnetic run in fifty ended in another state."}, "notes": ["The moments are spins alone, and a site's is that within a sphere whose radius is about 0.4 of its atom's shortest bond.", "r²SCAN puts the magnetic metals Cr, Fe and Co too low in energy beside many of their compounds, so one that has been made can seem unstable, most of all where that element is among its competing phases.", "Plain r²SCAN's moments in the antiferromagnetic metals that we tested were about right where the measured ones are large, but 1 to 2 μB too high where those are about 2 μB or less. Plain r²SCAN also gives moments, small or large, to many metals that have no magnetic order."], "caution": "Some of these results are doubtful; see the notes after them.", "structure": {"cell": {"a": 3.966, "c": 2.992}, "sites": [["Co", "2e", 0, 0.5, 0.5], ["Zn", "1a", 0, 0, 0], ["Ga", "1c", 0.5, 0.5, 0]], "relaxed_in": "r²SCAN", "starting_structure": "a calculated one from the Open Quantum Materials Database"}, "values": {"magnetic_order": "antiferromagnetic", "kind_of_order_is_decided_in_this_method": true, "net_moment_μB_per_formula_unit": 0.0, "site_moments_μB": {"Co": [1.18, -1.18]}, "list_of_orders": [{"order": "the ground state's order (spins opposed in all of the Co–Co pairs at 2.80 Å and none at 2.99 Å)", "energy_meV_per_magnetic_atom": -105}, {"order": "spins opposed in all of the Co–Co pairs at 2.80 Å and all at 2.99 Å", "energy_meV_per_magnetic_atom": -64}, {"order": "spins opposed in half of the Co–Co pairs at 2.80 Å and none at 2.99 Å", "energy_meV_per_magnetic_atom": -63}, {"order": "spins opposed in half of the Co–Co pairs at 2.80 Å and all at 2.99 Å", "energy_meV_per_magnetic_atom": -57}, {"order": "parallel spins", "energy_meV_per_magnetic_atom": 0}]}, "ground_state": {"method": "r²SCAN", "program": "dft", "energy_above_hull_meV_per_atom": 57}, "notes_on_the_results": {"notes": ["By their coarse meshes of k-points, the list's energies can be several meV off.", "Another structure of this formula, one from the Materials Project in space group I4/mmm, lies 8 meV per atom below the crystal.", "Spins are opposed in all of the Co–Co pairs at 2.80 Å and in none at 2.99 Å. The spins form alternating (100) layers, 2.0 Å apart.", "This is the lowest state found from 18 collinear starts. The list's distances and energies, per Co, are from rougher runs with fewer k-points, on one structure close to the final one. With the two compared states relaxed and with the full k-points, this state lies 88 meV per Co below parallel spins. The list leaves out further states, from −28 up."]}}